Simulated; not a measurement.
{"formula": "BiMgO2F", "space_group": "P2_1/m", "property": "relaxed structure and formation energy", "method": {"name": "r²SCAN", "program": "dft", "known_error": "On layered and molecular crystals in our tests, it missed measured formation enthalpies by 0.09 eV per atom on average, and without dispersion forces made volumes 4% too large. Its competing phases and elements may have used any of our builds. Put on one zero, their energies agreed within 0.13 meV per atom in nine of ten, but about one magnetic run in fifty ended in another state."}, "notes": ["A learned potential took the relaxation's first steps, and DFT finished it. No distortion of lower symmetry was looked for, except any that an order of spins or orbitals brings, so the crystal may be unstable against one.", "The values with spin–orbit coupling rest on a further run, with no atom moved. All the others leave it out. In our tests on four compounds of Pb, formation energies lay 0.12 eV per atom below measured enthalpies on average without the coupling, and 0.03 below with it.", "The hull is built from a list of measured and predicted phases of these elements, in the same method. Most of those were relaxed by a learned potential and then loosely by DFT, which in a few left the potential's cell as it was.", "Without spin–orbit coupling, which lowers free atoms of Tl, Pb, Bi and Po, the cohesive energy is too high.", "A label such as O1 counts that element's sites, in the structure's order.", "Our list of phases has no other structure of this formula, so none was compared.", "With spin–orbit coupling a gap in r²SCAN is usually too narrow, so it needn't be nearer the real one than the gap without."], "structure": {"cell": {"a": 5.001, "b": 3.94, "c": 7.48, "beta": 93.23}, "sites": [["Bi", "2e", 0.2401, 0.25, 0.1428], ["Mg", "2e", 0.1239, 0.25, 0.6303], ["O", "2e", 0.9758, 0.25, 0.8849], ["O", "2e", 1.0067, 0.25, 0.3667], ["F", "2e", 0.4993, 0.25, 0.6826]], "relaxed_in": "r²SCAN", "before_relaxation": {"source": "a calculated one from the Open Quantum Materials Database", "space_group": "P2_1/m", "cell": {"a": 4.89, "b": 3.976, "c": 7.322, "beta": 90.31}, "sites": [["Bi", "2e", 0.2486, 0.25, 0.1359], ["Mg", "2e", 0.128, 0.25, 0.6272], ["O", "2e", 0.969, 0.25, 0.8881], ["O", "2e", 0.9942, 0.25, 0.367], ["F", "2e", 0.5087, 0.25, 0.6802]]}}, "values": {"formation_energy_eV_per_atom": -2.35, "energy_above_hull_meV_per_atom": 37, "cohesive_energy_eV_per_atom": 4.46, "band_gap_eV": 4.19, "gap_is_direct": false, "least_direct_gap_eV": 4.28, "density_g_per_cm3": 6.42, "volume_Å3_per_atom": 14.72, "magnetic_order": "none", "formation_energy_with_spin_orbit_eV_per_atom": -2.265, "band_gap_with_spin_orbit_eV": 3.92, "least_direct_gap_with_spin_orbit_eV": 4.01, "dimensions_of_bonding": 2, "is_polar": false, "nearest_neighbours_Å": {"Mg–F": 1.9, "Mg–O": 2.02, "Bi–O": 2.09}, "neighbours": {"Bi": "4 O (1 at 2.09, 2 at 2.25 and 1 at 2.28 Å) and 2 F at 2.66 Å", "Mg": "1 F at 1.90 Å and 4 O (1 at 2.02 and 3 at 2.08 Å) [MgFO₄ square pyramid]", "O1": "1 Mg at 2.08 Å and 3 Bi (2 at 2.25 and 1 at 2.28 Å)", "O2": "3 Mg (1 at 2.02 and 2 at 2.08 Å) and 1 Bi at 2.09 Å", "F": "1 Mg at 1.90 Å and 2 Bi at 2.66 Å"}, "shortest_distances_of_other_pairs_Å": {"Mg–Mg": 2.99, "Bi–Mg": 3.23, "Bi–Bi": 3.69}, "lowest_mixture_of_other_formulas": [{"formula": "Bi2O3", "space_group": "P2_1/c", "share_of_atoms": 0.5, "formation_energy_eV_per_atom": -1.284, "structure_is_from": "the Materials Project"}, {"formula": "MgF2", "space_group": "P4_2/mnm", "share_of_atoms": 0.3, "formation_energy_eV_per_atom": -3.835, "structure_is_from": "the Materials Project"}, {"formula": "MgO", "space_group": "Fm-3m", "share_of_atoms": 0.2, "formation_energy_eV_per_atom": -2.973, "structure_is_from": "the Materials Project"}], "energy_above_that_mixture_meV_per_atom": 37}, "notes_on_the_results": {"notes": ["Through its 4 O and 2 F, Bi shares edges with 4 Bi and 2 Mg, and corners with 4 Mg. Through its 4 O and 1 F, Mg shares edges with 2 Bi and 2 Mg, and corners with 4 Bi and 2 Mg (Mg–O–Mg 143°).", "The strongest bonds, judged by their lengths, form layers, and the shortest contact between those is Bi–F at 2.66 Å. The longer bonds between the layers would make it count as three-dimensional if all were about 0.1 Å shorter, so calling it layered says little about how firmly the layers hold.", "The formation energy is relative to rhombohedral Bi, hcp Mg, O₂ molecules and F₂ molecules.", "No moments survive from a start with parallel spins.", "The band gap is indirect, from Γ to a point near k = (0.28, 0, 0.25). The least direct gap lies at a point near k = (0.22, 0, 0.16). Here k is in the reciprocal axes of the conventional cell.", "Without spin–orbit coupling, a wide gap in r²SCAN of an oxide of Bi is typically within about 10% of the measured edge of absorption."]}, "run_times": {"relaxation_and_ground_state": ["The learned potential PET-MAD, first guess at the structure, which DFT may not use (10 atoms): 15 s on 4 vCPUs (AMD EPYC).", "r²SCAN single point, 2 runs (10 atoms): 6 s (36 k-points) and 11 s (60 k-points, spin-polarised) on 4 vCPUs (AMD EPYC).", "r²SCAN relaxation (10 atoms, 60 k-points, 10 steps): 18 s on 4 vCPUs (AMD EPYC).", "r²SCAN relaxation (10 atoms, 280 k-points, 2 steps): 11 s on 16 vCPUs (AMD EPYC).", "r²SCAN single point with band energies, 3 runs (10 atoms, 72 k-points): from 9 s (bands at 25 k-points) to 13 s (bands at 129 k-points) on 4 vCPUs (AMD EPYC), summing to 31 s.", "r²SCAN+SOC single point with band energies, 2 runs (10 atoms, 36 k-points): 7 s (bands at 15 k-points) and 9 s (with a search for the band edges over many further k-points) on 16 vCPUs (AMD EPYC).", "Together these used 13 vCPU-minutes."]}}